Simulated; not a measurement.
{"step": "Al(C2H5)2Cl* → Al(C2H5)2* + Cl*", "face": "Al₃Sc(111)", "about": "Part of a network of reactions for the thermal atomic layer deposition of Al3Sc on itself. The slab was cut from the crystal at rev-vdW-DF2's lattice (a = 4.094 Å), and is 7.3 Å thick, with its lowest 50% of atoms held and Al and Sc outermost. In rev-vdW-DF2 it had the lowest surface energy of 9 endings of 5 low-index faces that aren't polar, each in its smallest cell, at chemical potentials midway between those of the film's equilibria with its two neighbouring solids. In rev-vdW-DF2's tests of this slab with Cl, CO and an adatom, a finer k-mesh than the energies' moved an energy of adsorption by up to 0.03 eV (2.3%), a wider cell (where the site was the same) by 0.04 eV (2.8%), and more held layers by 0.11 eV (7.6%), where the percentages are of those energies' mean size.", "method": "Plane-wave PAW DFT in our DFT code. rev-vdW-DF2 made the structures and vibrations, from starts that learned potentials proposed, and r²SCAN+rVV10, optB88-vdW and RPBE are single points on those structures. optB88-vdW is close kin to rev-vdW-DF2, so their agreement shows little, and RPBE has no dispersion, so it binds large fragments too weakly. A star marks what is adsorbed. Each fragment is alone in its cell on a clean face, where a film that grows is crowded and rough. Energies are electronic, with no zero-point energy unless they say so. The slab is Al48Sc16, with its lowest 32 atoms held, in a cell of 1.16 nm² by 25 Å, with a dipole correction. Its k-mesh is 2×2 shifted for structures and 3×3 shifted for energies, which are extrapolated from a Gaussian smearing of 0.2 eV. Each energy had a search for lower electronic states. rev-vdW-DF2's also tested for a magnet, and the other methods have spin only where it found one. Wavenumbers are with the slab held still, so by the reduced mass the stretch of a bond to one of its atoms is too low, by up to about half where that atom is much the lighter. Reactants and products are each at their lowest found, and apart, from runs that aren't among those timed here. Free molecules and solids were relaxed in rev-vdW-DF2 too, in cells and meshes of their own, and each method has one cutoff for them and the slab. Atoms count as bonded within 1.22 times the sum of their covalent radii plus 0.1 Å, and hollows of different stacking aren't told apart.", "search": "The learned potential PET-MAD began 18 scans and 40 guesses with the bonds half made, and refined the lowest, which it also tried at 24 other places. Another learned potential climbed from 32 copies of the lowest tops. DFT tried 4 of the lowest paths, and a lower one may exist. Moves between sites and conformers are taken to be faster than the step. One calculator jumped between all these structures, which is the likely cause of any warning on its trajectory's energy.", "known_errors": ["Against 15 barriers of small molecules on Ru, Rh, Ir and NiAl, derived from measurements (three are those of functionals that match molecular beams, one of them RPBE), the mean absolute error was 0.41 eV (46% of the mean size) in rev-vdW-DF2, 0.50 (55%) in r²SCAN+rVV10, 0.35 (39%) in optB88-vdW and 0.16 (18%) in RPBE. On average rev-vdW-DF2 put the 7 from the gas 0.56 eV (77%) too low, the 5 splittings on the surface 0.29 eV (31%) too low and the 3 recombinations 0.28 eV (22%) too high. In rev-vdW-DF2, 29 differences between them of over 0.2 eV (0.87 on average) were 58% off, and 86% had the right sign. So rev-vdW-DF2 missed our pass mark (0.2 eV and 25%, with differences under 50% off and 85% right in sign). RPBE met it. Trends between faces are barely tested. No measured case had a halogen, a precursor or a large ligand, or was on Mo or a silicide.", "In all 26 whole reactions that were checked against tabulated enthalpies (of metal halides, carbonyls and RuO₄), all four methods put the way from the gaseous precursor to the film too far uphill, by a mean 1.6 to 1.9 eV a molecule (47% to 57% of the mean size). Their spread doesn't show this error, and how it's shared among the steps is unknown.", "A random 162 steps were searched again on PET-MAD alone, about three times as hard and from another seed. In rev-vdW-DF2 its top was over 0.1 eV lower (about 14% of a typical barrier) in 24, and that much higher in 11. Only 10 of the lower ones were converged saddles that lead to the products, and those were at most 0.5 eV lower.", "As a test of the program alone, VASP made r²SCAN+rVV10 single points on the same structures for 1099 steps of smaller fragments without spin. Its barriers differed from our DFT code's by a mean 0.004 eV (0.6% of their mean size), and by at most 0.03."], "outcome": "In DFT a rough band between a minimum of the reactants and one of the products showed no saddle above both, so the top is the highest minimum on it.", "top_above_the_reactants_eV": {"rev-vdW-DF2": 0.1, "r²SCAN+rVV10": 0.09, "optB88-vdW": 0.13, "RPBE": 0.16, "range": "0.07 eV, 58% of their mean size (0.04 eV without RPBE)"}, "top_above_the_free_molecule_eV": {"rev-vdW-DF2": -1.6, "r²SCAN+rVV10": -1.66, "optB88-vdW": -1.64, "RPBE": -0.35, "range": "1.31 eV, 100% of their mean size (0.06 eV without RPBE)", "signs": "agree"}, "reaction_energy_eV": {"rev-vdW-DF2": -0.07, "r²SCAN+rVV10": -0.11, "optB88-vdW": -0.02, "RPBE": -0.09, "range": "0.09 eV, of values near zero (0.09 eV without RPBE)", "signs": "too near zero to tell"}, "rates": {"about": "By transition-state theory, at kT/h over the highest in free energy of the top and the two sides, with no tunnelling, diffusion or count of equivalent paths. Where two fragments meet, a constant is per site, and is to be multiplied by both coverages. The adsorbate's atoms vibrate harmonically on a rigid slab, with imaginary modes and those under 50 cm⁻¹ raised to that, which understates the entropy of what is loosely bound.", "°C": [200, 300, 400], "forward": {"rev-vdW-DF2_zero_point_change_to_the_top_eV": 0.01, "rev-vdW-DF2_prefactor_over_the_top_at_300_°C_per_s": "1.1e+13", "log10_rate_constant_per_s": {"rev-vdW-DF2": [11.8, 12.1, 12.3], "r²SCAN+rVV10": [12.0, 12.2, 12.4], "optB88-vdW": [11.5, 11.9, 12.1], "RPBE": [11.1, 11.5, 11.8], "range": [0.9, 0.7, 0.6], "range_without_RPBE": [0.5, 0.3, 0.3]}}, "backward": {"rev-vdW-DF2_zero_point_change_to_the_top_eV": -0.01, "rev-vdW-DF2_prefactor_over_the_top_at_300_°C_per_s": "7.5e+12", "log10_rate_constant_per_s": {"rev-vdW-DF2": [11.1, 11.5, 11.7], "r²SCAN+rVV10": [10.8, 11.3, 11.6], "optB88-vdW": [11.3, 11.6, 11.9], "RPBE": [10.1, 10.7, 11.1], "range": [1.2, 0.9, 0.8], "range_without_RPBE": [0.5, 0.3, 0.3]}}, "from_the_gas": {"about": "Of an ideal gas that is trapped at every collision, and then either leaves or takes this step, on 15 sites a nm².", "collisions_per_site_and_s_at_10_Pa": [7400.0, 6700.0, 6200.0], "log10_chance_per_collision": {"rev-vdW-DF2": [0.0, 0.0, 0.0], "r²SCAN+rVV10": [0.0, 0.0, 0.0], "optB88-vdW": [0.0, 0.0, 0.0], "RPBE": [-1.3, -1.7, -2.0], "range": [1.3, 1.7, 2.0], "range_without_RPBE": [0.0, 0.0, 0.0]}}}, "in_rev-vdW-DF2": {"apart": {"Al(C2H5)2Cl*": "Al to 2 Al and 1 Sc; Cl to 1 Sc", "Al(C2H5)2*": "Al to 2 Al and 1 Sc; C to 1 Sc; H to 1 Sc", "Cl*": "Cl to 1 Al and 1 Sc"}, "along_the_path": {"before": {"eV_against_the_top_on_the_structures_mesh": 0.0, "parting_Al1–Cl16_Å": 2.56, "bonded": "Al to 2 Al and 1 Sc; H to 1 Sc; Cl to 1 Al and 1 Sc"}, "top": {"eV_against_the_top_on_the_structures_mesh": 0.0, "parting_Al1–Cl16_Å": 2.56, "bonded": "Al to 2 Al and 1 Sc; H to 1 Sc; Cl to 1 Al and 1 Sc"}, "after": {"eV_against_the_top_on_the_structures_mesh": -0.16, "parting_Al1–Cl16_Å": 4.73, "bonded": "Al to 2 Al and 1 Sc; C to 1 Sc; H to 1 Sc; Cl to 1 Al and 1 Sc"}}, "at_the_top": {"bonds_to_the_slab_Å": {"Al1–Al(s)": [2.65, 2.99], "Al1–Sc(s)": [3.02], "H3–Sc(s)": [2.28], "Cl16–Al(s)": [2.62], "Cl16–Sc(s)": [2.76]}, "own_bonds_Å": {"Al1–C2": 2.01, "C2–C5": 1.54, "Al1–C9": 1.99, "C9–C12": 1.53, "Al1–Cl16": 2.56}, "bader_charge_e": -0.72, "bader_charges_e": {"Al1": 1.62, "C2": -0.69, "C5": 0.03, "C9": -0.63, "C12": 0.03, "Cl16": -0.84}, "work_function_eV": {"clean": 4.43, "with_it": 4.23}, "d_band_centre_of_the_bonded_atoms_when_clean_eV": 1.95, "largest_move_of_a_slab_atom_Å": 0.22, "wavenumbers_cm-1": "47 56 68 71 85 88 100 112 135 147 171 177 237 243 265 300 515 549 580 608 893 899 929 956 972 996 1152 1182 1216 1220 1330 1360 1361 1387 1421 1436 1438 1445 2733 2816 2895 2910 2914 2932 2943 2968 2976 2983", "structure_Å": "Al1 0.00 0.00 2.18; C2 0.65 1.80 2.79; H3 0.72 2.67 2.08; H4 -0.17 2.12 3.47; C5 1.98 1.74 3.56; H6 1.94 1.00 4.38; H7 2.25 2.71 3.99; H8 2.81 1.43 2.89; C9 -1.09 -0.97 3.53; H10 -1.88 -0.25 3.83; H11 -0.44 -1.08 4.42; C12 -1.71 -2.32 3.18; H13 -2.45 -2.20 2.35; H14 -2.27 -2.76 4.02; H15 -0.96 -3.05 2.86; Cl16 1.94 -1.67 2.09; Sc(s) 0.30 2.00 -0.06; Al(s) -1.18 -0.50 -0.14; Al(s) 1.79 -0.38 -0.19; Sc(s) 3.14 -2.95 -0.04"}}, "notes": ["No barrier was sought between the gas and its adsorbed state."], "run_times": ["a search for a fragment's poses with the learned potential PET-MAD (80 atoms): 1,025 s on 16 vCPUs (Intel Xeon).", "a search for a step's saddles with the learned potential PET-MAD (80 atoms): 1,158 s on 16 vCPUs (AMD EPYC).", "rev-vdW-DF2 search for a saddle and its ends in our DFT code, with the learned potential PET-MAD choosing the steps, 2 runs (80 atoms): 121 to 771 s each on 16 vCPUs (AMD EPYC, Intel Xeon).", "rev-vdW-DF2 relaxation of a slab in our DFT code (64 atoms): 17 s on 16 vCPUs (AMD EPYC).", "rev-vdW-DF2 single point on a slab in our DFT code, with a search for lower electronic states, 3 runs (64 to 80 atoms): 14 to 270 s each on 16 vCPUs (AMD EPYC, Intel Xeon).", "r²SCAN+rVV10 single point on a slab in our DFT code, with a search for lower electronic states, 2 runs (64 to 80 atoms): 59 to 375 s each on 16 vCPUs (AMD EPYC, Intel Xeon).", "optB88-vdW single point on a slab in our DFT code, with a search for lower electronic states, 2 runs (64 to 80 atoms): 23 to 28 s each on 16 vCPUs (AMD EPYC).", "RPBE single point on a slab in our DFT code, with a search for lower electronic states, 2 runs (64 to 80 atoms): 12 to 31 s each on 16 vCPUs (AMD EPYC, Intel Xeon).", "searches for saddles and their ends with a learned potential, and not DFT (80 atoms): 8 s on one shared H100.", "rev-vdW-DF2 force constants of an adsorbate by finite differences in our DFT code, 3 runs (80 atoms): 449 to 1,524 s each on 16 vCPUs (Intel Xeon)."]}